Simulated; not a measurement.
{"formula": "CaCuSb", "space_group": "P6_3/mmc", "property": "doping limits", "method": {"name": "r²SCAN supercells of the charged native defects, at one k-point, corrected for their size, and set against HSE06's band edges", "program": "VASP 6.6.1, with our DFT code for the band edges and the permittivity, and pydefect 0.10.1 for the correction", "known_error": "Where two crystals' limits differed by 0.75 eV or more, the one with the lower value had reached the higher measured carrier density in 26 of 26 p-type pairs, mostly against three oxides, and 36 of 47 n-type ones, and in wide gaps the limits can be too hopeful by 0.7 eV or more."}, "notes": ["A limit is the Fermi level at which the first of these native defects costs nothing, and says nothing of whether a dopant dissolves or is shallow."], "caution": "The crystal's structure or ground state is in some doubt; see the notes after the results.", "structure": {"cell": {"a": 4.432, "c": 8.241}, "sites": [["Ca", "2a", 0, 0, 0], ["Cu", "2c", "1/3", "2/3", 0.25], ["Sb", "2d", "1/3", "2/3", 0.75]], "relaxed_in": "r²SCAN", "starting_structure": "a measured one from the Crystallography Open Database"}, "values": {"host_band_gap_eV": 0.29, "p_type_limit_above_valence_band_eV": -1.64, "n_type_limit_below_conduction_band_eV": 0.44, "growth_for_these_limits": "the best for each doping"}, "ground_state": {"method": "r²SCAN", "program": "our DFT code", "energy_above_hull_meV_per_atom": 0, "magnetic_order": "none"}, "notes_on_the_results": {"notes": ["The limits are from vacancies of Ca, Cu and Sb; interstitial Ca, Cu and Sb; the antisites Sb on Ca, Sb on Cu, Ca on Sb, Ca on Cu, Cu on Sb and Cu on Ca. Net charges are in brackets, with any spin. With its electrons paired, each is taken at its usual charges, or, if it has none, at growing charges of both signs, up to one that is too great for it, and beyond 4 only as far as its ions' full charges lead. Unpaired electrons are tried where one of those states has a level for them. A listed state needn't be the defect's stable one anywhere in the gap, and at a high charge may include carriers that the host traps beside it. The supercell has 48 atoms, and its images lie 11.3 Å apart. There, at one mean-value k-point, away from Γ, VASP relaxed 81 defect structures with PBEsol, and then, with r²SCAN, each defect's best at each charge that it held. A relaxation stops, often at its first step in the second functional, once it is predicted to gain under 4 meV more in the first or 8 meV in the second, and that gain is counted. One that runs out of steps may have up to 50 meV left. The size correction (after Kumagai and Oba) uses a static permittivity of 18 to 24 by axis, from our DFT code's perturbation theory with r²SCAN. That functional gives this crystal next to no gap, so the permittivity is a rough one, from a coarse k-mesh that avoids the points of high symmetry, and with the response to a field in HSE06.", "Aligned by the mean electrostatic potential, HSE06's valence-band top lies 0.22 eV below r²SCAN's, and its conduction-band bottom 0.09 eV above r²SCAN's, whose bands overlap by 0.01 eV with the supercell's settings. Since its bands meet or nearly do, r²SCAN's edges needn't be the same states as HSE06's, so whatever rests on them is rough. Spin–orbit coupling is left out, and may narrow that gap by up to a few tenths of an eV. The chemical potentials are bounded by the crystal's competing phases, calculated in our DFT code with r²SCAN at 0 K. Any lower form of its own formula is ignored.", "p-type limit: −1.64 eV, counted from the valence-band top into the gap, and so inside the band. Only with the Fermi level there would interstitial Cu (+) cost nothing. This is in the growth that favours p-type doping most, with chemical potentials, counted from the elements at 0 K, of −2.20 eV for Ca, −0.18 eV for Cu and 0.00 eV for Sb, in equilibrium with elemental Sb and solid CaSb (structure by analogy). The limit depends on how stable solid CaSb really is, for which only a predicted structure was used.", "In that growth, with the Fermi level at the valence-band top, the formation energies, in the order in which the donors would pin it, are 1.64 eV for interstitial Cu (+), 5.87 eV for interstitial Sb (3+), 4.59 eV for Cu on Sb (2+), 4.96 eV for interstitial Sb (2+, spin 1/2), 5.02 eV for interstitial Ca (2+), 7.96 eV for Ca on Sb (3+), 3.13 eV for Ca on Cu (+), 7.23 eV for Ca on Sb (2+, spin 1/2), 3.75 eV for Cu on Sb (+, spin 1/2), 4.06 eV for the Sb vacancy (+), 4.54 eV for interstitial Sb (+), 5.05 eV for interstitial Ca (+, spin 1/2) and 7.11 eV for Ca on Sb (+). Where a defect costs more at a greater charge, by these energies it never takes that charge with the Fermi level in the gap. Interstitial Cu (+) has 1 Cu at 2.39 Å, 4 Sb at 2.71 to 2.76 Å and 3 Ca at 2.88 Å, and one Cu atom has moved 1.2 Å away from it.", "n-type limit: 0.44 eV, counted from the conduction-band bottom into the gap. With the Fermi level there, the Cu vacancy (−) costs nothing. This is in the growth that favours n-type doping most, with chemical potentials, counted from the elements at 0 K, of −1.35 eV for Ca, 0.00 eV for Cu and −1.03 eV for Sb, in equilibrium with elemental Cu and solid Ca₃Sb₂ (structure by analogy).", "In that growth, with the Fermi level at the conduction-band bottom, the formation energies, in the order in which the acceptors would pin it, are −0.44 eV for the Cu vacancy (−), 0.75 eV for the Ca vacancy (2−), 2.63 eV for Cu on Sb (4−), 2.11 eV for Cu on Sb (3−, spin 1/2), 2.22 eV for Sb on Ca (3−), 1.69 eV for Cu on Sb (2−, spin 1), 3.12 eV for interstitial Sb (3−), 2.76 eV for Sb on Ca (2−, spin 1/2), 2.86 eV for interstitial Sb (2−, spin 1/2), 1.57 eV for Cu on Ca (−), 5.24 eV for Ca on Sb (3−), 1.75 eV for Cu on Sb (−, spin 1/2), 4.89 eV for Ca on Sb (2−, spin 1/2), 2.78 eV for interstitial Sb (−), 3.24 eV for the Sb vacancy (−), 3.40 eV for Sb on Ca (−) and 5.14 eV for Ca on Sb (−). Where a defect costs more at a greater charge, by these energies it never takes that charge with the Fermi level in the gap. Around the Cu vacancy (−), its 3 nearest Sb (at first 2.56 Å away) move about 0.05 Å inwards.", "The Sb vacancy (3+), the Sb vacancy (2+), Sb on Ca (+), Sb on Cu (4+), Sb on Cu (2+), Sb on Cu (3+), Sb on Cu (+), Ca on Sb (5+), Ca on Sb (4+), Cu on Sb (4+) and Cu on Sb (3+) are left out, since each doesn't hold that charge here, and takes electrons from the valence band or from distant atoms. The Sb vacancy (3−), the Sb vacancy (2−), Sb on Ca (5−) and Sb on Ca (4−) are left out, since each doesn't hold that charge here, and gives electrons to the conduction band or to distant atoms. Whether a defect holds a charge was tested only in PBEsol or r²SCAN, so a state that is left out might be held with the Fermi level between r²SCAN's band edge and HSE06's. The p-type limit lies beyond r²SCAN's own band edge, so such a state could pin the Fermi level sooner. A hole or an electron in a wide orbital that is made of a band's own states is taken to move with that band's edge from r²SCAN to HSE06. The formation energies above include that change, which is 0.43 eV for interstitial Sb (+), 0.43 eV for interstitial Sb (3+), 0.22 eV for interstitial Sb (2+, spin 1/2), 0.09 eV for interstitial Ca (+, spin 1/2), 0.43 eV for Cu on Sb (2+), 0.22 eV for Cu on Sb (+, spin 1/2), 0.18 eV for the Sb vacancy (−), 0.18 eV for interstitial Sb (3−), 0.09 eV for interstitial Sb (2−, spin 1/2), 0.43 eV for Sb on Ca (−), 0.22 eV for Sb on Ca (2−, spin 1/2), 0.18 eV for Ca on Sb (3−), 0.09 eV for Ca on Sb (2−, spin 1/2), 0.35 eV for Cu on Sb (4−) and 0.18 eV for Cu on Sb (3−, spin 1/2). Far inside a band, a charge state that wasn't calculated can form first. So may one that the defect doesn't hold at the band's edge. Such a limit can therefore be too hopeful, by up to about 1 eV.", "The remaining notes are on the crystal's structure and ground state.", "The ground state's bands, in r²SCAN, touch or overlap only slightly, and that functional can close a real gap.", "Spin–orbit coupling takes the ground state's density of states at the Fermi level from 0.02 to 0.06 per eV per atom."]}, "run_times": {"this_property": ["Our DFT code, r²SCAN single point (6 atoms, 75 k-points): 5 s on 4 vCPUs (AMD EPYC).", "Our DFT code, HSE06 single point with band energies (6 atoms, 144 k-points, bands at 1 k-point): 30 s on 16 vCPUs (AMD EPYC).", "Our DFT code, r²SCAN single point with band energies (6 atoms, 196 k-points, bands at 4 k-points): 7 s on 4 vCPUs (AMD EPYC).", "Our DFT code, r²SCAN DFPT permittivity and Born charges with their ground state, stopped by an error (6 atoms, 75 k-points): 73 s on 16 vCPUs (AMD EPYC).", "Our DFT code, HSE06 DFPT permittivity and Born charges with their ground state (6 atoms, 75 k-points): 12 min on 16 vCPUs (AMD EPYC).", "Our DFT code, r²SCAN DFPT Γ-point phonons with their ground state (6 atoms, 75 k-points): 8.6 min on 4 vCPUs (AMD EPYC).", "pydefect, finite-size charge corrections, 114 runs: 2 to 4 s each on 4 vCPUs, summing to 4.2 min.", "Its runs, timed or not, include those on the perfect crystal, and any on an element, but not those behind its hull of competing phases."]}}